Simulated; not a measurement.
{"formula": "Au3SiBi", "space_group": "Pmn2_1", "property": "plasma frequency and Fermi velocity", "method": {"name": "r²SCAN", "program": "The DFT code and BoltzTraP2 26.3.1", "known_error": "In our tests on 28 metals, its plasma frequencies missed the measured ones by 13% in the median and were mostly too high, most of all in the magnets Fe and FeSn, at 1.7 and 2.6 times the measured."}, "notes": ["BoltzTraP2 interpolated the bands from 432 irreducible k-points. The sums over the Fermi surface are at 300 K, without spin–orbit coupling. The plasma frequency is Drude's, unscreened. All electrons are taken to have one mean free path λ, which isn't calculated. Correlations that make electrons heavier are left out."], "structure": {"cell": {"a": 5.771, "b": 6.083, "c": 6.193}, "sites": [["Au", "2a", 0, 0.0821, 0], ["Au", "4b", 0.245, 0.5378, 0.4032], ["Si", "2a", 0, 0.7097, 0.1162], ["Bi", "2a", 0, 0.118, 0.5081]], "relaxed_in": "r²SCAN", "starting_structure": "a calculated one from the Alexandria database"}, "values": {"plasma_frequency_eV": 3.93, "rms_fermi_velocity_1e5_m_per_s": 7.89, "resistivity_times_mean_free_path_1e-16_ohm_m2": 26.8, "lowest_plasma_frequency_eV": 3.49, "highest_plasma_frequency_eV": 4.69, "resistivity_times_mean_free_path_along_best_axis_1e-16_ohm_m2": 19.7, "resistivity_times_mean_free_path_along_worst_axis_1e-16_ohm_m2": 34.0}, "ground_state": {"method": "r²SCAN", "program": "dft", "energy_above_hull_meV_per_atom": 55, "magnetic_order": "none"}, "notes_on_the_results": {"notes": ["The plasma frequency is 4.69 eV along c, 3.49 along b and 3.49 along a, with a root mean square of 3.93. On their own k-mesh, these sums have 0.21 states per eV and atom at the Fermi level.", "The resistivity times λ is 19.7 × 10⁻¹⁶ Ω m² along c, 31.5 along a and 34.0 along b, with a harmonic mean of 26.8."]}, "run_times": {"this_property": ["r²SCAN single point with band energies, 5 runs (10 atoms, 200 k-points): from 11 s (bands at 75 k-points) to 74 s (bands at 320 k-points) on 16 vCPUs, summing to 3.0 min.", "BoltzTraP2, band interpolation and Boltzmann transport, 3 runs (10 atoms): from 8 s (6 bands, 75 irreducible k-points) to 13 s (8 bands, 432 irreducible k-points) on 4 vCPUs (AMD EPYC), summing to 29 s.", "Together these used 50 vCPU-minutes."]}}